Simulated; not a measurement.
{"formula": "Pd2GaAs", "space_group": "P2_1/c", "property": "band gap", "method": {"name": "HSE06, without phonons or spin–orbit coupling", "program": "dft", "known_error": "In our tests HSE06 closed several narrow gaps, of up to 0.3 eV, and an optical one of 0.75 eV. A zero can also be false where the real crystal has a lower symmetry."}, "structure": {"cell": {"a": 7.223, "b": 6.247, "c": 5.773, "beta": 90.01}, "sites": [["Pd", "4e", 0.1201, 0.1946, 0.0032], ["Pd", "4e", 0.3749, 0.6888, 0.4942], ["Ga", "4e", 0.377, 0.0866, 0.3107], ["As", "4e", 0.1364, 0.5736, 0.1855]], "relaxed_in": "r²SCAN", "starting_structure": "a calculated one from the Alexandria database"}, "values": {"band_gap_eV": 0.0}, "ground_state": {"method": "r²SCAN", "program": "dft", "energy_above_hull_meV_per_atom": 42, "band_gap_eV": 0.0, "magnetic_order": "none"}, "run_times": {"this_property": ["HSE06 single point with band energies (16 atoms, 60 k-points, bands at 11 k-points): 81 s on 16 vCPUs (Intel Xeon)."]}}